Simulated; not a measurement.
{"property": "capture of carriers at a defect's level", "host": "monoclinic HfO₂", "formula": "HfO2", "space_group": "P2_1/c", "defect": "an interstitial F next to an interstitial H", "symbol": "F_i–H_i", "level": "(0/-1)", "series": ["Capture at the levels of F_i–H_i in monoclinic HfO₂", "Capture at the (0/-1) level of F_i in monoclinic HfO₂, alone and with a neighbouring defect", "Capture at the (0/-1) level of H_i in monoclinic HfO₂, alone and with a neighbouring defect"], "method": "Every value is calculated by DFT, and not measured, in our plane-wave PAW DFT code. Each is under its method's name: the screened hybrid HSE06; DD-r²SCAN, which is r²SCAN with a share of 1/ε∞ = 0.22 of unscreened exact exchange; the middle-range hybrid HISS; or plain r²SCAN, whose gap is too narrow. The cell has 144 sites, on r²SCAN's lattice, with one mean-value k-point and smooth cutoffs centred on 510 eV (HSE06 and HISS) and 570 eV (DD-r²SCAN and r²SCAN). Each charge's start came from a search of many sites, shapes and spins in r²SCAN and HSE06, on an earlier build. HSE06 relaxed those starts. To find two states that a downhill path joins, one charge's structure is then given the other charge and relaxed. Each method relaxed both states at those spins, and followed each along the line through the minima, with closed shells kept unpolarised. Lower electronic states were searched for at both minima's structures, and not at the other points. The points take a looser SCF tolerance than the default, which moved a test's energy by under 0.2 meV. Where the carrier leaves its orbital on the defect, the difference of the two curves is extended as a straight line. Levels have Kumagai and Oba's correction (Phys. Rev. B 89, 195205), and count from that method's own band edges. The ions beyond the cell are added, as a second vibration that a point charge displaces, to the relaxation energies, Huang–Rhys factors, light, barriers and cross-sections. Cross-sections follow Alkauskas, Yan and Van de Walle (Phys. Rev. B 90, 075202), on each method's anharmonic curves. All take HSE06's electron–phonon coupling with the bands within 26 meV of the edge, uncorrected for the cell's charge, and a point charge's Sommerfeld factor at HSE06's harmonic mean mass. That analysis is by our own code. There is no spin–orbit coupling, dispersion term, vibrational entropy or narrowing of the gap by vibrations.", "lab_check": {"result": "This kind missed most of the marks that were set before it was compared with measurements. Only its levels passed. The figures are HSE06's, mostly for Si, Ge and GaN, and no gate oxide or silicon nitride was checked.", "levels": "Passed in HSE06 and DD-r²SCAN, and missed in the other two. 55 of 57 were found, and missed by 0.13 eV on average (10% of the gap), and by up to 0.67. DD-r²SCAN's missed by 0.13, HISS's by 0.18 and r²SCAN's by 0.28. Differences within a host missed by 0.14 eV, which is 90% of their mean size, though those over 0.2 eV had the right sign in 93% of pairs. The only three in oxides (Ga₂O₃ and ZnO) were all about 0.4 eV too shallow (34 to 71% of their depth). HSE06's gaps of GaN and AlN are 8% too narrow, and the other hybrids' 5 to 16% too wide. Oxides' gaps may be further off.", "relaxation_energies": "Missed. 20 were too large by 0.17 eV on average (53% of the measured mean), as an offset and not a factor, and the other hybrids' were larger still. In GaN about 0.07 eV of that comes from how the measured ones are defined. Changes within a host were good to 28%, and those over 0.1 eV had the right sign in 96% of pairs. Ten phonon energies were 37% too low, largely as they leave out the ions beyond the cell.", "light": "Missed. All 16 energies were too low, by 0.45 eV on average (17%; DD-r²SCAN's missed by 12% and HISS's by 11%) and by up to 1.3 in ZnO, though changes over 0.2 eV within a host all had the right sign. Ten widths in GaN were within 11% on average, but their order was unreliable.", "cross_sections": "Missed badly. 30 of 44 got a value. The 16 that release under three times their relaxation energy were off by a median factor of 10, and by up to 10⁵. The other 14 were off by a median factor of about 6,000, and by up to 10¹⁰ or more, nearly all too low, as were all 7 at attractive centres.", "barriers": "Missed. The cross-sections' own had a value for only 11, which missed by 0.02 eV on average, or as much as their size. Of the 16 classical barriers on the curves, 8 were under 0.1 eV, and the rest were 0.12 to 2.3 eV. So a high barrier or a small cross-section here doesn't show that the real capture is slow."}, "known_error": "A random sample, of 69 levels of 25 defects, was repeated in HSE06 in a cell about twice as large, at one k-point. In gaps over 2 eV the levels moved by 0.3% of the gap on average, the relaxation energies by 1.5% of their mean and the barriers by 5% of theirs. In narrower gaps those were 1.3%, 7% and 27%, the last mostly in a few cases. Cross-sections typically moved under twofold, but at worst by over 10⁵ (in Ge). By the later, fuller set of those repeats, about one in nine distances between the minima, and one in seven Huang–Rhys factors, moved by 10% or more. Searching 26 crossings in all coordinates changed their barriers by about 20% of their mean, and lowered 5 by over 0.1 eV. In a small cell, VASP's HSE06 repeated 172 sums of the two relaxation energies to 0.3% of their mean in the wider gaps, and to 0.5% in the narrower. In one more it ended in another electronic state, and was 55% higher. A barrier that rests on an extended curve is rough. Searching 61 defects again, with three times the random moves, found a lower state at 7 of their 183 stable charges (4%).", "definitions": "Q is the mass-weighted distance along the straight line from the higher charge's minimum (x = 0) to the lower's (x = 1). A charge's relaxation energy is its energy at the other's structure above its own minimum. Its phonon energy is from the cell's curvature along Q about that minimum, and its Huang–Rhys factor counts the phonons in its relaxation. A barrier on the curves is the least classical energy at which the two states meet, with the carrier at its band's edge. Tunnelling or a crossing off the line can make a real activation energy far lower, and a repulsive centre's field adds to it. Marcus's is (released − λ)²/4λ, for the mean relaxation energy λ, where the two are within twofold. A capture is inverted if it releases more than the final charge's relaxation energy. Light's energies are vertical ones, between the level and that band's edge. They're given where they lie in the gap and both charges keep the carrier on the defect, and don't show that it glows. A width is at half height, for a Gaussian. It takes one vibration along the line for all those in the cell, and so is narrower than they would give wherever soft and stiff ones both take part. A cross-section is for direct capture by many phonons alone, into one final structure, and is the coefficient over √(3kT/m), with the density-of-states mass. It leaves out capture through excited or hydrogen-like states, other vibrations, Auger capture and light, so a real one can be far larger. The carrier is taken to be in its band, though many oxides trap holes by themselves. A host's atom between the sites, with an empty site beside it, has sometimes just swung aside by about 1 Å, with its bonds whole. A small v is a vacancy.", "notes_with_values_in_HSE06_unless_they_name_another_method": ["In this host HSE06 traps a hole with no defect, about 0.11 eV from its band's edge. So a defect binds one only by as much as its level is deeper than that.", "Some of these results are doubtful; see the notes after them."], "band_gap_eV": {"HSE06": 5.72, "DD-r²SCAN": 6.58, "HISS": 6.58, "r²SCAN": 4.59}, "level_above_valence_band_eV": {"HSE06": 5.59, "DD-r²SCAN": 6.1, "HISS": 6.35, "r²SCAN": 4.71}, "distance_between_the_minima_u½Å": {"HSE06": 2.35, "DD-r²SCAN": 2.54, "HISS": 2.51, "r²SCAN": 1.86}, "longest_move_of_an_atom_Å": {"HSE06": 0.19, "DD-r²SCAN": 0.2, "HISS": 0.2, "r²SCAN": 0.15}, "part_of_each_relaxation_energy_from_ions_beyond_the_cell_eV": 0.28, "states": [{"charge": 0, "net_spin_μB": 0, "structure_in_HSE06": "One H lies between the sites, with 1 O at 0.96 Å. One F lies between the sites, with 3 Hf at 2.11 to 2.46 Å and 6 O at 2.24 to 2.58 Å. Those two atoms are 3.18 Å apart.", "relaxation_energy_eV": {"HSE06": 0.97, "DD-r²SCAN": 1.08, "HISS": 1.1, "r²SCAN": 0.71}, "phonon_energy_meV": {"HSE06": 32, "DD-r²SCAN": 32, "HISS": 33, "r²SCAN": 32}, "Huang_Rhys_factor": {"HSE06": 25.0, "DD-r²SCAN": 28.0, "HISS": 28.0, "r²SCAN": 17.0}}, {"charge": -1, "net_spin_μB": 1, "structure_in_HSE06": "One H lies between the sites, with 1 O at 0.97 Å. One F lies between the sites, with 3 Hf at 2.10 to 2.48 Å and 6 O at 2.25 to 2.54 Å. Those two atoms are 3.21 Å apart.", "relaxation_is_a_rough_one_from_an_extended_curve_in": "HSE06, DD-r²SCAN, HISS and r²SCAN", "relaxation_energy_eV": {"HSE06": 0.72, "DD-r²SCAN": 0.85, "HISS": 0.88, "r²SCAN": 0.56}, "phonon_energy_meV": {"HSE06": 28, "DD-r²SCAN": 29, "HISS": 29, "r²SCAN": 20}, "Huang_Rhys_factor": {"HSE06": 19.0, "DD-r²SCAN": 23.0, "HISS": 24.0, "r²SCAN": 17.0}}], "electron_capture": {"reaction": "F_i–H_i(0) + e⁻ → F_i–H_i(-1)", "centre": "neutral", "energy_released_eV": {"HSE06": 0.13, "DD-r²SCAN": 0.48, "HISS": 0.23, "r²SCAN": -0.13}, "barrier_rests_on_an_extended_curve_in": "HSE06, DD-r²SCAN, HISS and r²SCAN", "barrier_on_the_curves_eV": {"DD-r²SCAN": 0.04}, "Marcus's_barrier_eV": {"HSE06": 0.15, "DD-r²SCAN": 0.06, "HISS": 0.15, "r²SCAN": 0.23}, "absorbed_light_that_frees_the_carrier_eV": {"HSE06": 1.1, "DD-r²SCAN": 1.56, "HISS": 1.32, "r²SCAN": 0.59}, "doubts_on_the_cross_section": "A value over 2.7e-14 cm² passes what s-wave scattering allows at 300 K, so it only shows that the capture is very fast.", "direct_multiphonon_cross_section_at_300_K_cm²": {"HSE06": 8.9e-16, "DD-r²SCAN": 3.3e-14, "HISS": 1.1e-15, "r²SCAN": 1.2e-17}, "its_range_among_the_hybrids_in_decades": 1.6, "in_HSE06": {"coupling_eV_per_u½Å": 0.093, "coupling_taken_at": "F_i–H_i(-1)", "Sommerfeld_factor_at_300_K": 1.0, "coefficient_at_300_K_cm³_per_s": 8.3e-09, "cross_section_cm²": {"150 K": 1.6e-16, "450 K": 2.1e-15}, "its_activation_energy_near_300_K_eV": 0.06}}, "hole_capture": {"reaction": "F_i–H_i(-1) + h⁺ → F_i–H_i(0)", "centre": "attractive", "energy_released_eV": {"HSE06": 5.59, "DD-r²SCAN": 6.1, "HISS": 6.35, "r²SCAN": 4.71}, "barrier_rests_on_an_extended_curve_in": "r²SCAN", "barrier_on_the_curves_eV": {"HSE06": "over 2.5", "DD-r²SCAN": "over 2.5", "HISS": "over 2.5", "r²SCAN": "over 2.5"}, "Marcus's_barrier_eV": {"HSE06": "over 2.5", "DD-r²SCAN": "over 2.5", "HISS": "over 2.5", "r²SCAN": "over 2.5"}, "emitted_light_eV": {"HSE06": 4.62, "DD-r²SCAN": 5.02, "HISS": 5.25, "r²SCAN": 4.0}, "its_width_at_0_K_eV": {"HSE06": 0.52, "DD-r²SCAN": 0.54, "HISS": 0.55, "r²SCAN": 0.51}, "doubts_on_the_cross_section": "In HSE06 the capture releases over three times its relaxation energy, where one vibration gives far too little, and other routes usually take over. An attractive centre often captures much faster through its hydrogen-like states.", "direct_multiphonon_cross_section_at_300_K_cm²": {"HSE06": "under 1e-24", "DD-r²SCAN": "under 1e-24", "HISS": "under 1e-24", "r²SCAN": "under 1e-24"}, "in_HSE06": {"coupling_eV_per_u½Å": 0.0053, "coupling_taken_at": "F_i–H_i(-1)", "Sommerfeld_factor_at_300_K": 15.0}}, "agreement_between_methods": {"the_level_lies": {"in the gap's upper half": "HSE06, DD-r²SCAN and HISS", "outside the gap": "r²SCAN"}, "the_lower_barrier_on_the_curves_is": {"the electron's": "HSE06, DD-r²SCAN, HISS and r²SCAN"}, "the_electron's_capture_is": {"not inverted": "HSE06, DD-r²SCAN, HISS and r²SCAN"}, "the_hole's_capture_is": {"inverted": "HSE06, DD-r²SCAN, HISS and r²SCAN"}, "range_of_λ_among_the_hybrids_as_percent_of_its_mean": 15}, "atoms_in_HSE06": {"orbital_that_takes_the_carrier": "By Löwdin's projections at x = 0.5 and one k-point, which can make like atoms differ, it has 33% on Hf3 (mostly d), 15% on Hf8 (mostly d), 5% on Hf6 (mostly d) and 5% on Hf5 (mostly d), and 12% on the half of the atoms that is furthest from the defect.", "bonds_and_near_distances_that_change_most_Å_from_0_to_-1": ["Hf3–Hf8 3.35 → 3.19", "Hf7–O12 2.275 → 2.135", "Hf3–O10 2.118 → 2.204", "O9–Hf3 2.207 → 2.269", "Hf3–O12 2.091 → 2.151", "Hf8–O13 2.020 → 2.073", "Hf8–O11 2.260 → 2.212"], "columns": "atom | place at x = 0, in Å from the defect's middle | move to x = 1, in Å | moments at x = 0 and 1, in μB | Bader charges likewise", "nearest_atoms": ["H1 | -0.30 1.26 0.92 | 0.07 0.02 -0.02 | 0.00 0.01 | 0.60 0.60", "F1 | 0.30 -1.26 -0.92 | -0.04 -0.02 -0.04 | 0.00 0.00 | -0.81 -0.81", "O1 | 0.02 0.49 0.44 | 0.02 0.00 -0.03 | 0.00 0.01 | -1.32 -1.33", "O2 | 0.83 2.77 1.05 | -0.08 -0.02 0.06 | 0.00 0.03 | -1.37 -1.38", "Hf1 | -0.93 -1.48 0.78 | 0.01 0.01 -0.01 | 0.00 0.00 | 2.80 2.80", "O3 | -1.98 2.20 1.96 | -0.03 0.00 0.02 | 0.00 0.00 | -1.42 -1.42", "O4 | 0.87 -0.40 -2.93 | 0.02 0.01 0.00 | 0.00 0.00 | -1.33 -1.34", "O5 | -1.59 2.33 -0.64 | 0.00 0.00 0.01 | 0.00 0.00 | -1.41 -1.41", "Hf2 | -0.47 0.72 -1.85 | 0.02 0.00 0.02 | 0.00 0.02 | 2.79 2.78", "Hf3 | 2.07 1.24 0.37 | 0.03 0.09 -0.04 | 0.00 0.36 | 2.76 2.48", "Hf4 | 2.28 -1.79 -2.29 | 0.01 0.00 0.00 | 0.00 0.01 | 2.79 2.79", "O6 | 0.77 -2.57 1.14 | 0.01 0.01 -0.01 | 0.00 0.00 | -1.35 -1.35", "O7 | 1.27 -3.45 -1.61 | 0.01 0.00 0.00 | 0.00 0.00 | -1.35 -1.35", "O8 | -2.07 -0.35 -0.86 | -0.01 0.00 0.00 | 0.00 0.00 | -1.40 -1.41", "Hf5 | -0.94 3.82 0.76 | -0.01 0.00 0.02 | 0.00 0.03 | 2.76 2.74", "O9 | 3.01 -0.33 -0.87 | 0.02 -0.03 -0.01 | 0.00 0.01 | -1.41 -1.41", "O10 | 2.59 -0.29 1.74 | 0.02 0.01 0.01 | 0.00 0.01 | -1.41 -1.42", "O11 | 3.10 2.23 1.97 | 0.02 0.01 0.05 | 0.00 0.03 | -1.40 -1.42", "O12 | 3.55 2.33 -0.64 | 0.16 -0.04 -0.10 | 0.00 0.05 | -1.40 -1.44", "Hf6 | 2.38 3.33 -2.27 | 0.02 0.00 0.01 | 0.00 0.06 | 2.77 2.74", "Hf7 | 4.62 0.73 -1.87 | -0.01 -0.01 -0.01 | 0.00 0.03 | 2.77 2.75", "Hf8 | 4.19 3.81 0.77 | -0.07 -0.05 -0.01 | 0.00 0.19 | 2.76 2.65", "O13 | 5.35 5.29 0.04 | -0.02 -0.01 0.00 | 0.00 0.00 | -1.36 -1.36"]}, "curves_in_HSE06": {"columns": "x | Q in u½Å | the cell's energy in eV above its own minimum, of F_i–H_i(0) | of F_i–H_i(-1). Brackets mark a point that the curve leaves out, as one charge's electrons are changing their state there or before it, and a dash one that wasn't obtained.", "points": ["-2.00 | -4.70 | 2.600 | (2.770)", "-1.46 | -3.44 | 1.398 | (1.601)", "-0.95 | -2.24 | 0.597 | (0.826)", "-0.46 | -1.07 | 0.138 | (0.383)", "0.00 | 0.00 | 0.000 | (0.227)", "0.25 | 0.59 | 0.042 | (0.181)", "0.50 | 1.18 | 0.169 | 0.102", "0.75 | 1.76 | 0.382 | 0.029", "1.00 | 2.35 | 0.682 | 0.000", "1.56 | 3.68 | 1.689 | 0.183", "2.01 | 4.72 | 2.801 | 0.620", "2.48 | 5.83 | 4.308 | 1.413", "2.96 | 6.98 | 6.209 | 2.610"]}, "host_crystal": {"primitive_cell_Å": ["5.1136 0.0000 -0.0068", "0.0000 5.1816 0.0000", "-0.8647 0.0000 5.2237"], "supercell_matrix": [[-1, 2, -1], [1, 2, 1], [2, -1, -1]], "nearest_image_Å": 12.4, "means_over_directions_in_r²SCAN": {"optical_permittivity": 4.55, "static_permittivity": 17.6, "mean_longitudinal_optical_phonon_meV": 83}, "masses_of_one_band_and_valley_in_HSE06": {"electron": {"density_of_states": 1.6, "harmonic_mean": 1.3}, "hole": {"density_of_states": 3.1, "harmonic_mean": 2.7}}}, "notes_on_the_results": {"notes_with_values_in_HSE06_unless_they_name_another_method": ["F_i–H_i(-1) is never the lowest charge (a negative U), by at least 1.13 eV: 0 and -2 are equal at 4.46 eV from the valence band's edge.", "In r²SCAN the level lies outside the gap, so one of the two charges would give up its carrier to a band."]}, "run_times": ["HSE06 relaxation and search for lower electronic states in our DFT code, 3 runs (146 atoms): 457 to 1,084 s each on 32 vCPUs (AMD EPYC, Intel Xeon).", "HSE06 in our DFT code: both charges' relaxations, the points of both curves, and the searches for lower electronic states (146 atoms): 12,263 s on 32 vCPUs (Intel Xeon).", "HSE06 relaxation of the perfect supercell, and band edges in the primitive cell, in our DFT code (144 atoms): 19 s on one H200.", "HSE06 electron–phonon couplings with the band edges in our DFT code (146 atoms): 5,239 s on 32 vCPUs (Intel Xeon).", "DD-r²SCAN in our DFT code: both charges' relaxations, the points of both curves, and the searches for lower electronic states (146 atoms): 31,789 s on 32 vCPUs (Intel Xeon).", "DD-r²SCAN relaxation of the perfect supercell, and band edges in the primitive cell, in our DFT code (144 atoms): 26 s on one H200.", "HISS in our DFT code: both charges' relaxations, the points of both curves, and the searches for lower electronic states (146 atoms): 5,269 s on 32 vCPUs (AMD EPYC).", "HISS relaxation of the perfect supercell, and band edges in the primitive cell, in our DFT code (144 atoms): 49 s on one H200.", "r²SCAN in our DFT code: both charges' relaxations, the points of both curves, and the searches for lower electronic states (146 atoms): 2,317 s on 32 vCPUs (Intel Xeon).", "r²SCAN relaxation of the perfect supercell, and band edges in the primitive cell, in our DFT code (144 atoms): 21 s on 32 vCPUs (AMD EPYC)."]}